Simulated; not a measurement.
{"formula": "Sr4CaYCu4Co2O14", "space_group": "C2/m", "property": "magnetic ground state among collinear orders", "method": {"name": "r²SCAN+U (U = 2.3 eV on Co)", "program": "dft", "known_error": "On oxides and halides with a U in our tests, it told rightly whether a magnet has a net moment or is an antiferromagnet in 158 of 184, missed measured ordered moments by 0.3 μB on average, and gave an order to 10 of 11 that really have none. Its competing phases and elements may have used one too. Put on one zero, their energies agreed within 0.13 meV per atom in nine of ten, but about one magnetic run in fifty ended in another state."}, "notes": ["The moments are spins alone, and a site's is that within a sphere whose radius is about 0.4 of its atom's shortest bond.", "A label such as O3 counts that element's sites, in the structure's order.", "The polarisation is averaged over about 0.1 eV.", "Moments that are too large can reverse the polarisation's sign, as they do in iron.", "r²SCAN binds monovalent Cu in oxides too weakly against divalent Cu and the metal, by about 0.1 eV for each Cu atom in our test against measurement. So it makes Cu₂O unstable against CuO and Cu, though the real one is stable."], "caution": "Some of these results are doubtful; see the notes after them.", "structure": {"cell": {"a": 7.62, "b": 7.575, "c": 12.132, "beta": 108.41}, "sites": [["Sr", "4i", 0.1423, 0, 0.2983], ["Sr", "4i", 0.3396, 0, 0.6978], ["Ca", "2a", 0, 0, 0], ["Y", "2b", 0, 0.5, 0], ["Cu", "8j", 0.1775, 0.2504, 0.8562], ["Co", "4h", 0, 0.3102, 0.5], ["O", "4i", 0.1903, 0, 0.8731], ["O", "4i", 0.3212, 0, 0.1316], ["O", "4i", 0.3253, 0, 0.4984], ["O", "8j", 0.0657, 0.2543, 0.1302], ["O", "8j", 0.0732, 0.2355, 0.6497]], "relaxed_in": "r²SCAN+U (U = 2.3 eV on Co)", "starting_structure": "a calculated one from the Materials Project"}, "values": {"magnetic_order": "ferrimagnetic", "kind_of_order_is_decided_in_this_method": true, "net_moment_μB_per_formula_unit": 7.8, "magnetisation_T": 0.27, "site_moments_μB": {"Cu": [0.28, -0.28], "Co": 2.74, "O3": 0.31, "O5": 0.23}, "spin_polarisation_at_fermi_level_percent": 46, "list_of_orders": [{"order": "parallel spins on Co with Cu opposed", "energy_meV_per_magnetic_atom": -18.2}, {"order": "spins opposed in none of the Co–Co pairs at 2.88 Å, none at 3.91 Å and all at 11.55 Å", "energy_meV_per_magnetic_atom": -0.9}, {"order": "parallel spins", "energy_meV_per_magnetic_atom": 0}, {"order": "spins opposed in none of the Co–Co pairs at 2.88 Å, all at 3.91 Å and all at 11.55 Å", "energy_meV_per_magnetic_atom": 1.8}, {"order": "spins opposed in all of the Co–Co pairs at 2.88 Å, all at 3.91 Å and all at 11.55 Å", "energy_meV_per_magnetic_atom": 5.7}]}, "ground_state": {"method": "r²SCAN+U", "program": "dft", "energy_above_hull_meV_per_atom": 17}, "notes_on_the_results": {"notes": ["By their coarse meshes of k-points, the list's energies can be several meV off.", "The pairs that O bridges at over 140° are Cu–O–Cu at 3.79 Å (168 to 171°) and 3.81 Å (170°), all opposed; and Co–O–Cu at 4.13 Å (159°), half opposed.", "This is the lowest state found from 29 collinear starts. The list's distances and energies, per Co, are from rougher runs with fewer k-points, on the structure relaxed from parallel spins. With the full k-points, and relaxed only where that promised a gain, the best other state whose large spins aren't parallel lies 21 meV per Co higher. The list leaves out further states, from −11.6 up.", "The electrons with a U may settle in several states, and this is the lowest that a search found in this cell.", "The crystal comes out as a metal with its U, which suits insulators: a U favours moments, and an order of charges or orbitals that would open a gap can be missed."]}}